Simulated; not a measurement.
{"formula": "Ca3NiMnO6", "space_group": "R-3c", "property": "lattice thermal conductivity", "of": {"temperature_K": 600}, "method": {"name": "the phonons' Boltzmann equation with three-phonon, four-phonon and isotope scattering but none by spins, and wave-like tunnelling between branches, on forces from r²SCAN+U", "program": "The DFT code, phono3py 4.13 and FourPhonon 1.3, with our own scripts for the force constants", "known_error": "In our test of r²SCAN near 300 K on 7 crystals with such strongly damped phonons, it was typically a factor of 1.4 from the measured value, and mostly too low. None of those was a metal or a magnet, or held hydrogen."}, "notes": ["The crystal is taken as perfectly ordered, and any mixing of its elements on one kind of site, as in a solid solution, would usually lower the conductivity, and greatly if their masses differ widely.", "The conductivity is a mean over directions, for the perfect lattice as it is at 0 K, whether or not that survives to this temperature.", "The force constants were fitted to the forces in 64 randomly displaced supercells, with Born charges found by perturbation theory with PBEsol+U, on the crystal as relaxed in that, with a U of 3.9 eV on Mn and 6.2 eV on Ni.", "The forces are those of the ferrimagnetic state that was calculated, at 0 K. Heat that the spins carry is left out, and so is their scattering of phonons. That scattering would lower the lattice's part, above all where the spins are disordered. In our test at 300 K, MnF₂, MnO and MnTe, and NiO and Fe₂O₃ with a U, came out at 0.7 to 1.4 times their measured conductivities, but Cr₂O₃ at 3.4 times.", "The strongest bonds set the cubic forces' share, which says little of a loosely held atom.", "The carriers' medians are weighted by the heat that each mode carries, and that of the free path needn't be the product of the other two. These medians follow whichever modes still carry the heat, so more scattering can raise them.", "Branches are counted from the lowest at each wavevector.", "The phonons' mesh has 375 wavevectors, and a listed mode's share of the heat is that of all its equivalent wavevectors together. The modes nearest Γ also stand for the longer waves that the mesh misses, so their shares, and those of the lowest frequencies, depend on the mesh.", "Tunnelling between branches is in the conductivity, and is left out of the shares of the heat and of the medians.", "The grains' walls are taken to scatter every phonon. The values by axis within one grain have the bulk crystal's tunnelling.", "The heat capacity and the diffusivity too are the vibrations' alone.", "Wavevectors q are in the reciprocal axes of the conventional cell.", "The remaining notes are on the crystal's structure and ground state.", "In our tests on oxides, the gap in r²SCAN with a U missed measured ones by 0.5 eV on average, and was about as often too wide as too narrow.", "r²SCAN+U can choose the wrong magnetic order, or give one to a crystal that really has none."], "caution": "Some of these results are doubtful; see the notes after them.", "values": {"conductivity_W_per_m_K": 2.7, "conductivity_by_axis_W_per_m_K": {"a": 2.3, "b": 2.3, "c": 3.5}, "isotopically_pure_conductivity_W_per_m_K": 2.7, "conductivity_in_100_nm_grains_W_per_m_K": 2.4, "conductivity_by_axis_within_one_100_nm_grain_W_per_m_K": {"a": 2.1, "b": 2.1, "c": 3.1}, "frequency_below_which_heat_is_carried_in_100_nm_grains_cm-1": {"50%": 94, "90%": 326}, "percent_of_heat_by_the_lowest_three_branches_in_100_nm_grains": 68, "lattice_thermal_diffusivity_mm2_per_s": 0.8, "isochoric_heat_capacity_MJ_per_m3_K": 3.39, "heat_carriers": {"median_free_path_nm": 8.4, "median_speed_km_per_s": 3.9, "median_lifetime_ps": 2.0, "percent_of_heat_capacity_that_carries_half_the_heat": 0.67}, "frequency_below_which_heat_is_carried_cm-1": {"50%": 84, "90%": 300}, "percent_of_heat_by_frequency_cm-1": {"0 to 100": 59, "100 to 200": 24, "200 to 300": 7, "300 to 400": 3, "400 to 500": 1, "500 to 600": 4, "over 600": 2}, "percent_of_heat_by_branch": {"1": 20, "2": 27, "3": 25, "4": 2, "5": 1, "6": 1, "7 to 66": 24}, "modes_that_carry_the_most_heat": [{"branch": 3, "at": "q = (1/5, 0, 0)", "equivalent_wavevectors": 6, "frequency_cm-1": 60, "speed_km_per_s": 6.8, "lifetime_ps": 5.0, "percent_of_heat": 6.4}, {"branch": 3, "at": "q = (0, 0, 1/5)", "equivalent_wavevectors": 2, "frequency_cm-1": 53, "speed_km_per_s": 8.3, "lifetime_ps": 9.9, "percent_of_heat": 4.7}, {"branch": 2, "at": "q = (1/5, 0, 0)", "equivalent_wavevectors": 6, "frequency_cm-1": 34, "speed_km_per_s": 4.0, "lifetime_ps": 9.1, "percent_of_heat": 4.1}, {"branch": 2, "at": "q = (1/5, 0, 1/5)", "equivalent_wavevectors": 6, "frequency_cm-1": 49, "speed_km_per_s": 4.7, "lifetime_ps": 7.7, "percent_of_heat": 3.7}, {"branch": 2, "at": "q = (0, 1/5, 1/5)", "equivalent_wavevectors": 6, "frequency_cm-1": 50, "speed_km_per_s": 4.5, "lifetime_ps": 7.3, "percent_of_heat": 3.3}, {"branch": 3, "at": "q = (0, 1/5, 1/5)", "equivalent_wavevectors": 6, "frequency_cm-1": 74, "speed_km_per_s": 6.8, "lifetime_ps": 2.7, "percent_of_heat": 2.7}, {"branch": 3, "at": "q = (1/5, 0, 1/5)", "equivalent_wavevectors": 6, "frequency_cm-1": 77, "speed_km_per_s": 6.9, "lifetime_ps": 2.6, "percent_of_heat": 2.7}, {"branch": 1, "at": "q = (1/5, 0, 0)", "equivalent_wavevectors": 6, "frequency_cm-1": 34, "speed_km_per_s": 4.0, "lifetime_ps": 6.0, "percent_of_heat": 2.6}], "heat_capacity_weighted_anharmonic_linewidth_percent_of_frequency": 5.6, "cubic_forces_at_classical_thermal_displacements_percent_of_harmonic": 20, "four_phonon_percent_of_heat_carrying_phonons_scattering": 11, "tunnelling_percent_of_conductivity": 30}, "structure": {"cell": {"a": 9.104, "c": 10.544}, "sites": [["Ca", "18e", 0.362, 0, 0.25], ["Ni", "6a", 0, 0, 0.25], ["Mn", "6b", 0, 0, 0], ["O", "36f", 0.0302, 0.1799, 0.3916]], "relaxed_in": "r²SCAN+U (U = 2.4 eV on Ni and 1.7 eV on Mn)", "starting_structure": "a calculated one from the Materials Project"}, "ground_state": {"method": "r²SCAN+U", "program": "dft", "energy_above_hull_meV_per_atom": 2, "magnetic_order": "ferrimagnetic", "kind_of_order_is_decided_in_this_method": false}, "notes_on_the_results": {"notes": ["The conductivity would be 9% higher without four-phonon scattering, and unchanged in the relaxation-time approximation.", "Our own correction for the longest sound waves, which phono3py's mesh samples poorly, gives 10% of the conductivity.", "Tunnelling isn't calculated again for the mean values without four-phonon scattering, with one isotope of each element and in grains, but is held at 0.81 W/(m K).", "By the fitted force constants, the lowest optical mode at Γ is 133 cm⁻¹, moving the atoms mostly perpendicular to c, with 77% of its kinetic energy on Ni, 13% on Ca and 11% on O; and the lowest mode of the waves that double the cell, at q = (1/2, 0, 1/2), is 95 cm⁻¹, moving the atoms mostly perpendicular to c, with 33% of its kinetic energy on Ni, 31% on Ca and 26% on O.", "At 600 K its phonons are strongly damped. Heat then also shifts their frequencies, which is left out, and can change the value by a third or more.", "A separate calculation of its harmonic spectrum, by frozen waves, found no imaginary mode at its own wavevectors.", "The remaining notes are on the crystal's structure and ground state.", "The magnetic order is undecided, since the lowest states are too close to rank with confidence.", "The gap depends on the order: in r²SCAN+U and on the same k-points, another state, with opposed spins and no net moment, has a gap that is 0.09 eV wider."]}, "run_times": {"this_property": ["Drawing of randomly displaced supercells: 3 s on 4 vCPUs (Intel Xeon).", "r²SCAN+U single point, 68 runs (spin-polarised): from 15 s (66 atoms, 4 k-points) to 1.7 min (110 atoms, 2×2×2 k-mesh) on 16 vCPUs (AMD EPYC), summing to 48 min.", "PBEsol+U single point, 2 runs (22 atoms, spin-polarised): 17 s (54 k-points) and 33 s (160 k-points) on 4 vCPUs (AMD EPYC).", "PBEsol+U relaxation (22 atoms, 54 k-points, spin-polarised, 6 steps): 7 s on 16 vCPUs (AMD EPYC).", "PBEsol+U single point with band energies, 3 runs (22 atoms, 160 k-points, spin-polarised): from 13 s (bands at 24 k-points) to 17 s (bands at 35 k-points) on 16 vCPUs (AMD EPYC), summing to 46 s.", "PBEsol+U DFPT permittivity and Born charges with their ground state (22 atoms, 54 k-points, 96-point k-mesh for the field's response in a reduced basis, spin-polarised): 3.3 min on 16 vCPUs (AMD EPYC).", "phono3py and FourPhonon, phonon Boltzmann transport with three-phonon scattering and randomly sampled four-phonon processes, after a fit of force constants to given forces (22 atoms, 375 three-phonon q-points): 4.7 min on 16 vCPUs (Intel Xeon).", "Together these used 15 vCPU-hours."]}}